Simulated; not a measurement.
{"formula": "La2Ir4AuSb3", "space_group": "P-4m2", "property": "Bader charges", "method": {"name": "r²SCAN, with Bader's analysis of the density", "program": "our DFT code", "known_error": "In our tests on over 100 crystals, our DFT code's and VASP's mean charges of an element differed by 0.01 e in the median, and by about 0.3 e at most, in perchlorates, where our DFT code's match a calculation with all the electrons."}, "notes": ["Sites are numbered by element in the order of the structure's list, and are given only where an element's atoms differ by 0.05 e or more.", "A Bader charge is not an oxidation state: in a salt it's usually smaller, and in an alloy it also counts how the atoms share the space.", "Our own script averages the atoms' charges, and gives any maximum of the density on a bond between two like atoms of a non-metal or metalloid to those atoms.", "Electrons between the atoms, as in an electride, count as an atom's unless the density has a maximum there.", "The values leave out spin–orbit coupling."], "structure": {"cell": {"a": 4.403, "c": 11.032}, "sites": [["La", "2g", 0, 0.5, 0.2606], ["Ir", "1a", 0, 0, 0], ["Ir", "1b", 0.5, 0.5, 0], ["Ir", "2g", 0, 0.5, 0.6379], ["Au", "1c", 0.5, 0.5, 0.5], ["Sb", "1d", 0, 0, 0.5], ["Sb", "2g", 0, 0.5, 0.8668]], "relaxed_in": "r²SCAN", "starting_structure": "a calculated one from the Alexandria database"}, "values": {"mean_charges_e": {"La": 1.65, "Ir": -0.98, "Au": -0.47, "Sb": 0.36}, "charges_of_unlike_sites_e": {"Ir1": -0.86, "Ir2": -0.86, "Ir3": -1.1, "Sb1": 0.29, "Sb2": 0.39}, "mean_basin_volumes_Å3": {"La": 21.4, "Ir": 22.9, "Au": 20.2, "Sb": 19.8}}, "ground_state": {"method": "r²SCAN", "program": "our DFT code", "energy_above_hull_meV_per_atom": 64, "magnetic_order": "none"}, "run_times": {"this_property": ["Our DFT code, r²SCAN single point with Bader charges (10 atoms, 384 k-points): 77 s on 4 vCPUs (Intel Xeon)."]}}